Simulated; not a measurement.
{"formula": "Li2MgBr4", "space_group": "Cmmm", "property": "point defect", "of": {"defect": "Sc on Mg's site"}, "method": {"name": "r²SCAN supercell at one k-point, searched from several starting structures in PBEsol, corrected for its size, and set against HSE06's band edges", "program": "VASP 6.6.1, with our DFT code for the band edges and the permittivity, and pydefect 0.10.1 for the correction"}, "notes": ["Charges from +1 to −3 were calculated, in a supercell of 56 atoms whose images lie 11.0 Å apart. There, at one mean-value k-point, away from Γ, VASP relaxed 22 defect structures with PBEsol, and then, with r²SCAN, the best at each charge that the defect held. A relaxation stops, often at its first step in the second functional, once it is predicted to gain under 4 meV more in the first or 8 meV in the second, and that gain is counted. One that runs out of steps may have up to 50 meV left. The size correction (after Kumagai and Oba) uses a static permittivity of 9.3 to 10.4 by axis.", "Aligned by the mean electrostatic potential, HSE06's valence-band top lies 0.47 eV below r²SCAN's, and its conduction-band bottom 0.06 eV below r²SCAN's, whose gap is 5.39 eV with the supercell's settings. Unless it is said below, a deep level stays put while those edges move, so its depth changes by that edge's shift.", "The remaining notes are on the crystal's structure and ground state.", "The gap of a halide in r²SCAN is typically 25 to 35% too narrow, by our tests."], "caution": "Some of these results are doubtful; see the notes after them.", "values": {"host_band_gap_eV": 5.8, "stable_charges": [1, 0], "transition_levels": [{"charges": "+1/0", "above_valence_band_eV": 4.09, "below_conduction_band_eV": 1.71}], "formation_energy_with_fermi_level_at_valence_band_top_eV": {"+1": -3.64, "0": 0.45, "-1": 6.25, "-2": 12.09, "-3": 18.61}, "formation_energy_with_fermi_level_in_mid_gap_eV": -0.74, "growth_for_these_energies": {"favours_the_defect": "most", "chemical_potentials_from_elements_at_0_K_eV": {"Sc": -0.23, "Mg": -0.03}, "in_equilibrium_with": ["solid LiBr from the Materials Project", "solid MgBr₂ from the Materials Project", "solid Sc₂Br₃ from Alexandria", "solid LiSc₃Br₈ from Alexandria"]}, "unpaired_electrons": {"+1": 0, "0": 1}, "capture_of_a_carrier": {"charge_before": 0, "captures": "hole", "zero_phonon_line_eV": 4.09, "relaxation_energy_eV": 0.77, "mean_phonon_energy_meV": 26, "huang_rhys_factor": 29.1, "classical_barrier_to_nonradiative_capture_eV": 3.58, "emission_peak_if_radiative_eV": 3.32, "emission_width_at_300_K_eV": 0.49}}, "structure": {"cell": {"a": 7.791, "b": 11.025, "c": 3.864}, "sites": [["Li", "4e", 0.25, 0.25, 0], ["Mg", "2c", 0.5, 0, 0.5], ["Br", "4g", 0.2615, 0, 0], ["Br", "4j", 0, 0.2579, 0.5]], "relaxed_in": "r²SCAN", "starting_structure": "a calculated one from the Materials Project"}, "ground_state": {"method": "r²SCAN", "program": "our DFT code", "energy_above_hull_meV_per_atom": 2, "magnetic_order": "none"}, "notes_on_the_results": {"notes": ["No negative state was found to be stable in the gap (though −1 misses by under 0.01 eV).", "At a charge of +1, it has 6 Br at 2.66 Å, where Mg had 6 Br at 2.68 Å. At a charge of 0, with one unpaired electron and 99% of the atoms' spin on one Sc, it has 6 Br at 2.75 to 2.78 Å, where Mg had 6 Br at 2.68 Å.", "At a charge of −3 it or the atoms near it can rearrange, but the best such structure that was found misses being stable by 0.75 eV where it comes nearest: it has 6 Br at 2.70 to 3.25 Å, 1 Mg at 2.82 Å and 4 Li at 3.09 Å, where Mg had 6 Br at 2.68 Å, and lies 0.7 Å off the site, and 4 Br atoms have moved 0.7 to 0.9 Å off their sites.", "These energies put the crystal 2 meV per atom above its competing phases of other formulas, which is within the functional's error, so it is taken as level with them, which narrows the chemical potentials' range or fixes them.", "At a charge of 0 the defect can capture a hole from the valence-band top, which frees 4.09 eV. The atoms then move, by 2.6 amu^½ Å in mass-weighted distance, and give 0.77 eV to phonons, so the emission peaks at 3.32 eV. Of that relaxation, 0.39 eV is the correction for the cell's size, mostly for the ions' polarisation beyond it. The motion and its forces are only those within the cell. By the forces that set off that motion, the phonons' mean energy is 26 meV, and so the Huang–Rhys factor is 29. That makes the band 0.34 eV wide at half its height in the cold, and 0.49 eV at 300 K. The two states' parabolas cross 3.6 eV up, which is the classical barrier to capture without light. Any error in HSE06's gap passes into these energies. Stiff modes rule the phonons' mean energy, so the Huang–Rhys factor is a lower bound. The hole is taken from its band's edge, though by this method it first traps itself in this crystal, by 0.73 eV, which would lower the zero-phonon line by as much. In our tests in GaN, this method's emission peaks were 0.15 to 0.9 eV too low.", "At a charge of −3 at least one starting structure didn't settle, or rearranged the whole cell, and is left out. Where Sc has a partly filled d or f shell, its levels are less sure, since r²SCAN misplaces such a shell.", "Br₂ is taken as no richer than at 1000 K and 1 bar, and all else is at 0 K. With the Fermi level less than 3.64 eV above the valence-band top its energy is below zero, so it would form until it had pushed the Fermi level back.", "Only the nearest neighbours are listed, so longer bonds may be left out. HSE06 often makes so wide a gap too narrow, by a few tenths of an eV or, in the widest, by over 2 eV, so levels may lie further from one edge or both than is given, and one just inside the true gap may be missed. The edges' error also passes into the formation energies of charged states, and of those with a shallow or localised carrier.", "The remaining notes are on the crystal's structure and ground state.", "Learned potentials relaxed some other structures of this formula and put them higher, and DFT didn't calculate them, so one may still be lower."], "on_the_method": {"known_error": "Twenty donors' levels were 0.15 eV from measured ones on average, but the seven deeper than 0.1 eV were 0.4 off and the worst 1.4; formation energies were 0.5 eV off for Schottky and Frenkel pairs, nearly all in halides, and a like calculation of neutral oxygen vacancies was 0.8 eV off."}}, "run_times": {"this_property": ["Our DFT code, r²SCAN single point (7 atoms, 54 k-points): 5 s on 4 vCPUs (Intel Xeon).", "Our DFT code, HSE06 single point with band energies (7 atoms, 45 k-points, bands at 1 k-point): 10 s on 16 vCPUs (Intel Xeon).", "Our DFT code, r²SCAN single point with band energies (7 atoms, 128 k-points, bands at 4 k-points): 6 s on 4 vCPUs (Intel Xeon).", "Our DFT code, r²SCAN DFPT Γ-point phonons, permittivity and Born charges with their ground state (7 atoms, 54 k-points, further k-points of its own for the field's response): 15 s on 16 vCPUs (AMD EPYC).", "pydefect, finite-size charge corrections, 26 runs: 2 to 3 s each on 4 vCPUs (AMD EPYC), summing to 71 s.", "Its runs, timed or not, include those on the perfect crystal, and any on an element, but not those behind its hull of competing phases."]}}